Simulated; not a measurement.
{"material": "amorphous Sc₀.₆Si₀.₄O₁.₀₃N₀.₄₄ on GaN", "family": "amorphous insulators on GaN and silicon carbide", "design": {"channel": "GaN", "host": "Sc", "guest": "Si", "share": 0.4, "nitrogen": 0.3}, "what": "one periodic stack of amorphous Sc₀.₆Si₀.₄O₁.₀₃N₀.₄₄ and GaN(0001), with two interfaces", "formula": "Ga120Sc30H18N144O58Si20", "method": "Quenched from the melt with the learned potential PET-MAD, and partly relaxed in r²SCAN with the channel's inner planes held. The barriers use this stack's line-up, HSE06 edges for the channel, and dielectric-dependent PBE0 edges for the vibrating glass. The channel is two mirrored halves, whose backs are capped with hydrogen and face each other across a gap.", "check_against_measurements": {"summary": "Barriers for holes were compared with 18 photoemission values from three groups, mostly of simple oxides on GaN. A change of insulator within one group's values was 0.63 eV off, against 1.03 eV for predicting no change, but among the metal oxides alone it was hardly better than predicting no change. Barriers for electrons failed the same check (1.6 eV off, no better than no change), and oxynitrides, the interface's own dipole and the other properties are unchecked.", "properties": {"barrier for holes": {"bar": "missed, with an error in a change of 0.63 eV, where 0.5 was allowed and predicting no change gives 1.03", "least_change_taken_as_resolved": "0.65 eV"}}, "failed": {"barrier for electrons": "an error in a change of 1.63 eV, against a bar of 0.50 and 1.60 for predicting no change"}}, "known_limit": "Against 12 measured cases on GaN and SiC, ten of this method's conduction edges were within about 0.8 eV, as often high as low. MgO's was about 3 eV too low, and that of an oxide of Al and Ti 1.5 eV too high. So a change in the barrier for electrons between insulators was no better than predicting none.", "caveats": ["By our own rule, a cell is partly crystallised if its cations' strongest Bragg peak is over half a perfect crystal's. Glassy ones have 0.15 to 0.4 of it, and some lie between.", "The hybrid's gaps of these glasses can miss those of real films by about 2 eV either way. Silica's is 9.9 eV against a measured 8.9 (Afanas'ev and Stesmans, 2000), and MgO's barriers on GaN are 2.3 eV for holes and 0.1 for electrons, against a measured 1.2 and 2.8 (Supardan and colleagues, 2019)."], "quench_ps": 13.8, "partly_crystallised": false, "strongest_bragg_peak_of_the_cations": 0.235, "barriers_ev": {"electrons": 1.456, "holes": 0.68}, "r2scan_gap_at_one_k_point_ev": 1.87, "largest_force_left_ev_angstrom": 0.047, "structure_from_learned_potential": {"lattice_angstrom": [[9.567, 5.524, 0.0], [-9.567, 5.524, 0.0], [0.0, 0.0, 45.803]], "sites_fractional": [["Ga", 0.999, 0.4983, 0.6115], ["Ga", 0.1686, 0.829, 0.6158], ["Ga", 0.9944, 0.9944, 0.6106], ["Ga", 0.1652, 0.3316, 0.6097], ["Ga", 0.3304, 0.6622, 0.6133], ["Ga", 0.3325, 0.1649, 0.6088], ["Ga", 0.4968, 0.4984, 0.614], ["Ga", 0.6666, 0.8354, 0.6098], ["Ga", 0.4985, 0.9968, 0.613], ["Ga", 0.6614, 0.3314, 0.6133], ["Ga", 0.8334, 0.6645, 0.6113], ["Ga", 0.8298, 0.1634, 0.6138], ["N", 0.1664, 0.6647, 0.599], ["N", 0.3311, 0.9954, 0.5991], ["N", 0.1631, 0.1634, 0.5979], ["N", 0.3324, 0.499, 0.5981], ["N", 0.4947, 0.8286, 0.5986], ["N", 0.4977, 0.3344, 0.5973], ["N", 0.6639, 0.6637, 0.599], ["N", 0.8339, 0.0032, 0.5969], ["N", 0.6647, 0.1652, 0.5994], ["N", 0.8314, 0.4963, 0.5983], ["N", 0.0039, 0.8307, 0.5989], ["N", 0.9964, 0.3295, 0.5988], ["Ga", 0.1671, 0.667, 0.5562], ["Ga", 0.3327, 0.9981, 0.556], ["Ga", 0.1661, 0.1662, 0.5551], ["Ga", 0.3344, 0.5008, 0.5556], ["Ga", 0.4987, 0.8326, 0.5558], ["Ga", 0.5007, 0.3345, 0.5554], ["Ga", 0.6659, 0.6654, 0.556], ["Ga", 0.8337, 0.0014, 0.555], ["Ga", 0.6666, 0.1668, 0.5564], ["Ga", 0.8328, 0.4991, 0.5558], ["Ga", 0.0014, 0.8328, 0.5561], ["Ga", 0.9987, 0.3324, 0.5558], ["N", 0.0, 0.5, 0.5419], ["N", 0.1667, 0.8333, 0.5419], ["N", 0.0, 0.0, 0.5419], ["N", 0.1667, 0.3333, 0.5419], ["N", 0.3333, 0.6667, 0.5419], ["N", 0.3333, 0.1667, 0.5419], ["N", 0.5, 0.5, 0.5419], ["N", 0.6667, 0.8333, 0.5419], ["N", 0.5, 0.0, 0.5419], ["N", 0.6667, 0.3333, 0.5419], ["N", 0.8333, 0.6667, 0.5419], ["N", 0.8333, 0.1667, 0.5419], ["Ga", 0.0, 0.5, 0.4992], ["Ga", 0.1667, 0.8333, 0.4992], ["Ga", 0.0, 0.0, 0.4992], ["Ga", 0.1667, 0.3333, 0.4992], ["Ga", 0.3333, 0.6667, 0.4992], ["Ga", 0.3333, 0.1667, 0.4992], ["Ga", 0.5, 0.5, 0.4992], ["Ga", 0.6667, 0.8333, 0.4992], ["Ga", 0.5, 0.0, 0.4992], ["Ga", 0.6667, 0.3333, 0.4992], ["Ga", 0.8333, 0.6667, 0.4992], ["Ga", 0.8333, 0.1667, 0.4992], ["N", 0.1667, 0.6667, 0.4852], ["N", 0.3333, 1.0, 0.4852], ["N", 0.1667, 0.1667, 0.4852], ["N", 0.3333, 0.5, 0.4852], ["N", 0.5, 0.8333, 0.4852], ["N", 0.5, 0.3333, 0.4852], ["N", 0.6667, 0.6667, 0.4852], ["N", 0.8333, 1.0, 0.4852], ["N", 0.6667, 0.1667, 0.4852], ["N", 0.8333, 0.5, 0.4852], ["N", 0.0, 0.8333, 0.4852], ["N", 1.0, 0.3333, 0.4852], ["Ga", 0.1667, 0.6667, 0.4425], ["Ga", 0.3333, 1.0, 0.4425], ["Ga", 0.1667, 0.1667, 0.4425], ["Ga", 0.3333, 0.5, 0.4425], ["Ga", 0.5, 0.8333, 0.4425], ["Ga", 0.5, 0.3333, 0.4425], ["Ga", 0.6667, 0.6667, 0.4425], ["Ga", 0.8333, 1.0, 0.4425], ["Ga", 0.6667, 0.1667, 0.4425], ["Ga", 0.8333, 0.5, 0.4425], ["Ga", 0.0, 0.8333, 0.4425], ["Ga", 1.0, 0.3333, 0.4425], ["N", 0.0, 0.5, 0.4285], ["N", 0.1667, 0.8333, 0.4285], ["N", 0.0, 0.0, 0.4285], ["N", 0.1667, 0.3333, 0.4285], ["N", 0.3333, 0.6667, 0.4285], ["N", 0.3333, 0.1667, 0.4285], ["N", 0.5, 0.5, 0.4285], ["N", 0.6667, 0.8333, 0.4285], ["N", 0.5, 0.0, 0.4285], ["N", 0.6667, 0.3333, 0.4285], ["N", 0.8333, 0.6667, 0.4285], ["N", 0.8333, 0.1667, 0.4285], ["Ga", 0.0, 0.5, 0.3858], ["Ga", 0.1667, 0.8333, 0.3858], ["Ga", 0.0, 0.0, 0.3858], ["Ga", 0.1667, 0.3333, 0.3858], ["Ga", 0.3333, 0.6667, 0.3858], ["Ga", 0.3333, 0.1667, 0.3858], ["Ga", 0.5, 0.5, 0.3858], ["Ga", 0.6667, 0.8333, 0.3858], ["Ga", 0.5, 0.0, 0.3858], ["Ga", 0.6667, 0.3333, 0.3858], ["Ga", 0.8333, 0.6667, 0.3858], ["Ga", 0.8333, 0.1667, 0.3858], ["N", 0.1667, 0.6667, 0.3718], ["N", 0.3333, 1.0, 0.3718], ["N", 0.1667, 0.1667, 0.3718], ["N", 0.3333, 0.5, 0.3718], ["N", 0.5, 0.8333, 0.3718], ["N", 0.5, 0.3333, 0.3718], ["N", 0.6667, 0.6667, 0.3718], ["N", 0.8333, 1.0, 0.3718], ["N", 0.6667, 0.1667, 0.3718], ["N", 0.8333, 0.5, 0.3718], ["N", 0.0, 0.8333, 0.3718], ["N", 1.0, 0.3333, 0.3718], ["H", 0.3333, 1.0, 0.3495], ["H", 0.1667, 0.1667, 0.3495], ["H", 0.3333, 0.5, 0.3495], ["H", 0.5, 0.8333, 0.3495], ["H", 0.6667, 0.6667, 0.3495], ["H", 0.6667, 0.1667, 0.3495], ["H", 0.8333, 0.5, 0.3495], ["H", 0.0, 0.8333, 0.3495], ["H", 1.0, 0.3333, 0.3495], ["Ga", 0.9987, 0.5, 0.9996], ["Ga", 0.1707, 0.8351, 0.9972], ["Ga", 0.0025, 0.0009, 0.0035], ["Ga", 0.1711, 0.3384, 0.0012], ["Ga", 0.3355, 0.6694, 0.997], ["Ga", 0.3337, 0.1654, 0.9989], ["Ga", 0.5039, 0.5049, 0.0007], ["Ga", 0.6701, 0.8327, 0.9988], ["Ga", 0.5093, 0.0047, 0.0005], ["Ga", 0.672, 0.3408, 0.0004], ["Ga", 0.8368, 0.6718, 0.0027], ["Ga", 0.8448, 0.1693, 0.998], ["N", 0.1672, 0.6684, 0.0124], ["N", 0.3399, 0.0016, 0.0121], ["N", 0.1721, 0.1701, 0.015], ["N", 0.3372, 0.5055, 0.0141], ["N", 0.5015, 0.836, 0.0131], ["N", 0.5002, 0.332, 0.0136], ["N", 0.6681, 0.6702, 0.0156], ["N", 0.8343, 0.0004, 0.0147], ["N", 0.6754, 0.172, 0.0117], ["N", 0.8372, 0.5031, 0.0152], ["N", 0.0079, 0.8361, 0.0142], ["N", 0.0018, 0.3356, 0.0142], ["Ga", 0.1671, 0.667, 0.0556], ["Ga", 0.3339, 0.0001, 0.056], ["Ga", 0.1681, 0.1678, 0.0572], ["Ga", 0.334, 0.5013, 0.0565], ["Ga", 0.4999, 0.8328, 0.056], ["Ga", 0.4997, 0.3331, 0.0564], ["Ga", 0.6664, 0.6675, 0.0573], ["Ga", 0.8325, 0.9998, 0.0568], ["Ga", 0.6686, 0.1677, 0.0561], ["Ga", 0.8344, 0.5003, 0.0572], ["Ga", 0.0017, 0.8334, 0.057], ["Ga", 0.9998, 0.3334, 0.0567], ["N", 0.0, 0.5, 0.0707], ["N", 0.1667, 0.8333, 0.0707], ["N", 0.0, 0.0, 0.0707], ["N", 0.1667, 0.3333, 0.0707], ["N", 0.3333, 0.6667, 0.0707], ["N", 0.3333, 0.1667, 0.0707], ["N", 0.5, 0.5, 0.0707], ["N", 0.6667, 0.8333, 0.0707], ["N", 0.5, 0.0, 0.0707], ["N", 0.6667, 0.3333, 0.0707], ["N", 0.8333, 0.6667, 0.0707], ["N", 0.8333, 0.1667, 0.0707], ["Ga", 0.0, 0.5, 0.1134], ["Ga", 0.1667, 0.8333, 0.1134], ["Ga", 0.0, 0.0, 0.1134], ["Ga", 0.1667, 0.3333, 0.1134], ["Ga", 0.3333, 0.6667, 0.1134], ["Ga", 0.3333, 0.1667, 0.1134], ["Ga", 0.5, 0.5, 0.1134], ["Ga", 0.6667, 0.8333, 0.1134], ["Ga", 0.5, 0.0, 0.1134], ["Ga", 0.6667, 0.3333, 0.1134], ["Ga", 0.8333, 0.6667, 0.1134], ["Ga", 0.8333, 0.1667, 0.1134], ["N", 0.1667, 0.6667, 0.1274], ["N", 0.3333, 1.0, 0.1274], ["N", 0.1667, 0.1667, 0.1274], ["N", 0.3333, 0.5, 0.1274], ["N", 0.5, 0.8333, 0.1274], ["N", 0.5, 0.3333, 0.1274], ["N", 0.6667, 0.6667, 0.1274], ["N", 0.8333, 1.0, 0.1274], ["N", 0.6667, 0.1667, 0.1274], ["N", 0.8333, 0.5, 0.1274], ["N", 0.0, 0.8333, 0.1274], ["N", 1.0, 0.3333, 0.1274], ["Ga", 0.1667, 0.6667, 0.1701], ["Ga", 0.3333, 1.0, 0.1701], ["Ga", 0.1667, 0.1667, 0.1701], ["Ga", 0.3333, 0.5, 0.1701], ["Ga", 0.5, 0.8333, 0.1701], ["Ga", 0.5, 0.3333, 0.1701], ["Ga", 0.6667, 0.6667, 0.1701], ["Ga", 0.8333, 1.0, 0.1701], ["Ga", 0.6667, 0.1667, 0.1701], ["Ga", 0.8333, 0.5, 0.1701], ["Ga", 0.0, 0.8333, 0.1701], ["Ga", 1.0, 0.3333, 0.1701], ["N", 0.0, 0.5, 0.1841], ["N", 0.1667, 0.8333, 0.1841], ["N", 0.0, 0.0, 0.1841], ["N", 0.1667, 0.3333, 0.1841], ["N", 0.3333, 0.6667, 0.1841], ["N", 0.3333, 0.1667, 0.1841], ["N", 0.5, 0.5, 0.1841], ["N", 0.6667, 0.8333, 0.1841], ["N", 0.5, 0.0, 0.1841], ["N", 0.6667, 0.3333, 0.1841], ["N", 0.8333, 0.6667, 0.1841], ["N", 0.8333, 0.1667, 0.1841], ["Ga", 0.0, 0.5, 0.2268], ["Ga", 0.1667, 0.8333, 0.2268], ["Ga", 0.0, 0.0, 0.2268], ["Ga", 0.1667, 0.3333, 0.2268], ["Ga", 0.3333, 0.6667, 0.2268], ["Ga", 0.3333, 0.1667, 0.2268], ["Ga", 0.5, 0.5, 0.2268], ["Ga", 0.6667, 0.8333, 0.2268], ["Ga", 0.5, 0.0, 0.2268], ["Ga", 0.6667, 0.3333, 0.2268], ["Ga", 0.8333, 0.6667, 0.2268], ["Ga", 0.8333, 0.1667, 0.2268], ["N", 0.1667, 0.6667, 0.2408], ["N", 0.3333, 1.0, 0.2408], ["N", 0.1667, 0.1667, 0.2408], ["N", 0.3333, 0.5, 0.2408], ["N", 0.5, 0.8333, 0.2408], ["N", 0.5, 0.3333, 0.2408], ["N", 0.6667, 0.6667, 0.2408], ["N", 0.8333, 1.0, 0.2408], ["N", 0.6667, 0.1667, 0.2408], ["N", 0.8333, 0.5, 0.2408], ["N", 0.0, 0.8333, 0.2408], ["N", 1.0, 0.3333, 0.2408], ["H", 0.3333, 1.0, 0.2631], ["H", 0.1667, 0.1667, 0.2631], ["H", 0.3333, 0.5, 0.2631], ["H", 0.5, 0.8333, 0.2631], ["H", 0.6667, 0.6667, 0.2631], ["H", 0.6667, 0.1667, 0.2631], ["H", 0.8333, 0.5, 0.2631], ["H", 0.0, 0.8333, 0.2631], ["H", 1.0, 0.3333, 0.2631], ["O", 0.202, 0.8128, 0.6556], ["O", 0.5152, 0.3486, 0.8159], ["O", 0.4012, 0.468, 0.9084], ["Si", 0.4376, 0.1798, 0.8083], ["O", 0.3381, 0.8003, 0.8455], ["Si", 0.6809, 0.5281, 0.9502], ["N", 0.1373, 0.9577, 0.7523], ["O", 0.1475, 0.5853, 0.7543], ["Si", 0.9241, 0.1676, 0.7634], ["O", 0.3438, 0.5936, 0.797], ["Sc", 0.9758, 0.8327, 0.7896], ["O", 0.6869, 0.0156, 0.9093], ["N", 0.4512, 0.0015, 0.8956], ["O", 0.4659, 0.2501, 0.8802], ["O", 0.2517, 0.3029, 0.864], ["O", 0.678, 0.2577, 0.9123], ["O", 0.3373, 0.1777, 0.6499], ["Si", 0.0295, 0.1647, 0.9477], ["N", 0.0017, 0.0761, 0.7772], ["Sc", 0.1425, 0.1241, 0.6727], ["Si", 0.0013, 0.4505, 0.7415], ["Si", 0.1723, 0.1162, 0.7661], ["Sc", 0.548, 0.8714, 0.8759], ["Sc", 0.8658, 0.0356, 0.8236], ["O", 0.8282, 0.1715, 0.6556], ["O", 0.5758, 0.0382, 0.9521], ["O", 0.4897, 0.5707, 0.7409], ["Si", 0.7129, 0.9977, 0.9453], ["Sc", 0.627, 0.6422, 0.773], ["Sc", 0.7159, 0.4045, 0.7932], ["O", 0.1677, 0.3351, 0.6519], ["Si", 0.7292, 0.6754, 0.8299], ["O", 0.245, 0.2551, 0.7439], ["O", 0.0446, 0.7446, 0.7147], ["N", 0.4535, 0.464, 0.6563], ["Si", 0.3804, 0.084, 0.8753], ["O", 0.6933, 0.3902, 0.9608], ["N", 0.1607, 0.327, 0.9597], ["O", 0.9399, 0.9148, 0.7071], ["O", 0.8623, 0.8411, 0.8298], ["O", 0.1894, 0.8634, 0.9564], ["Sc", 0.7975, 0.807, 0.6732], ["N", 0.5756, 0.165, 0.791], ["N", 0.5208, 0.5061, 0.9591], ["O", 0.1044, 0.1509, 0.918], ["N", 0.6608, 0.8404, 0.9579], ["O", 0.3075, 0.79, 0.7114], ["Si", 0.1715, 0.3298, 0.7255], ["Sc", 0.5084, 0.6744, 0.9328], ["O", 0.6952, 0.8726, 0.6484], ["O", 0.8396, 0.6697, 0.6516], ["Si", 0.6853, 0.1388, 0.8143], ["O", 0.5415, 0.0386, 0.7098], ["N", 0.963, 0.4635, 0.7064], ["Si", 0.9264, 0.3646, 0.8504], ["N", 0.0604, 0.5054, 0.8344], ["O", 0.2173, 0.0033, 0.8883], ["O", 0.9961, 0.4944, 0.6523], ["Sc", 0.4625, 0.7228, 0.7237], ["O", 0.447, 0.2798, 0.6982], ["O", 0.8273, 0.1668, 0.7928], ["Si", 0.2952, 0.4432, 0.8828], ["Sc", 0.1482, 0.9974, 0.9337], ["N", 0.6478, 0.9872, 0.8312], ["Sc", 0.5453, 0.4484, 0.7218], ["N", 0.7259, 0.537, 0.914], ["N", 0.5882, 0.6758, 0.8156], ["O", 0.3087, 0.6156, 0.6544], ["O", 0.7376, 0.5652, 0.7049], ["O", 0.0205, 0.0214, 0.9633], ["O", 0.8169, 0.665, 0.9634], ["Sc", 0.1948, 0.6208, 0.8689], ["O", 0.0156, 0.7002, 0.7727], ["O", 0.8771, 0.4136, 0.8803], ["Si", 0.5903, 0.0944, 0.9168], ["Sc", 0.9849, 0.3235, 0.6771], ["Si", 0.31, 0.4763, 0.6677], ["Sc", 0.1438, 0.4819, 0.7957], ["Sc", 0.6608, 0.9984, 0.6779], ["O", 0.9873, 0.9868, 0.6508], ["N", 0.3285, 0.6668, 0.9558], ["O", 0.3254, 0.8629, 0.7917], ["O", 0.7836, 0.6098, 0.804], ["O", 0.4092, 0.7386, 0.9017], ["N", 0.0558, 0.3335, 0.7524], ["Si", 0.076, 0.9062, 0.7178], ["Sc", 0.8493, 0.4374, 0.9259], ["O", 0.9187, 0.8077, 0.8926], ["N", 0.7095, 0.587, 0.8603], ["N", 0.2654, 0.4752, 0.7038], ["N", 0.3779, 0.0605, 0.8372], ["O", 0.0667, 0.2126, 0.7015], ["Si", 0.7549, 0.6805, 0.8923], ["Sc", 0.8168, 0.4988, 0.6729], ["O", 0.1194, 0.8408, 0.8276], ["O", 0.3179, 0.154, 0.9572], ["O", 0.2988, 0.1488, 0.7894], ["O", 0.2026, 0.0071, 0.6956], ["Sc", 0.8615, 0.6044, 0.7412], ["N", 0.6477, 0.826, 0.7021], ["Sc", 0.3037, 0.8076, 0.9281], ["O", 0.8698, 0.4286, 0.7626], ["Sc", 0.1562, 0.5047, 0.9378], ["O", 0.1905, 0.3351, 0.8129], ["N", 0.637, 0.3483, 0.6535], ["O", 0.8188, 0.7628, 0.7574], ["Sc", 0.4028, 0.4811, 0.8232], ["O", 0.1365, 0.6587, 0.909], ["O", 0.652, 0.7468, 0.8969], ["Sc", 0.2003, 0.7887, 0.7542], ["Sc", 0.4901, 0.7985, 0.8031], ["Si", 0.4782, 0.321, 0.664], ["O", 0.0682, 0.0781, 0.8385], ["Si", 0.2856, 0.8873, 0.825], ["Sc", 0.6645, 0.3925, 0.8769], ["O", 0.6491, 0.4663, 0.7585], ["N", 0.8655, 0.1437, 0.9554], ["O", 0.9849, 0.477, 0.9586], ["O", 0.3572, 0.5635, 0.8578], ["Sc", 0.3384, 0.3307, 0.9412], ["Sc", 0.6118, 0.0514, 0.7499], ["Sc", 0.1541, 0.6539, 0.6833], ["Si", 0.1146, 0.2416, 0.8423], ["N", 0.5752, 0.8468, 0.7617], ["Sc", 0.7823, 0.9083, 0.7353], ["O", 0.5013, 0.985, 0.6532], ["Sc", 0.3677, 0.9722, 0.6844], ["Sc", 0.0474, 0.9132, 0.8609], ["N", 0.9559, 0.2248, 0.8492], ["O", 0.7633, 0.2968, 0.832], ["O", 0.1588, 0.4437, 0.895], ["N", 0.8055, 0.1035, 0.7363]]}, "structure_after_r2scan": {"lattice_angstrom": [[9.567, 5.524, 0.0], [-9.567, 5.524, 0.0], [0.0, 0.0, 45.803]], "sites_fractional": [["Ga", 0.9961, 0.4978, 0.6119], ["Ga", 0.1657, 0.8285, 0.6158], ["Ga", 0.9925, 0.994, 0.6114], ["Ga", 0.1626, 0.331, 0.6102], ["Ga", 0.3276, 0.6617, 0.6133], ["Ga", 0.3306, 0.1645, 0.6098], ["Ga", 0.4934, 0.498, 0.6142], ["Ga", 0.6647, 0.8346, 0.6109], ["Ga", 0.4961, 0.9963, 0.6133], ["Ga", 0.6586, 0.3317, 0.614], ["Ga", 0.8314, 0.6651, 0.6115], ["Ga", 0.8269, 0.1625, 0.6141], ["N", 0.164, 0.6643, 0.5991], ["N", 0.329, 0.9955, 0.5993], ["N", 0.1618, 0.1633, 0.5983], ["N", 0.3294, 0.4983, 0.5981], ["N", 0.4931, 0.8283, 0.5989], ["N", 0.495, 0.3338, 0.5977], ["N", 0.6616, 0.6635, 0.5991], ["N", 0.8315, 0.0022, 0.5974], ["N", 0.6623, 0.1652, 0.5997], ["N", 0.8287, 0.4962, 0.5986], ["N", 0.0018, 0.8309, 0.5989], ["N", 0.9942, 0.3291, 0.599], ["Ga", 0.1667, 0.667, 0.5564], ["Ga", 0.3325, 0.9984, 0.5563], ["Ga", 0.1659, 0.1661, 0.5555], ["Ga", 0.3338, 0.5005, 0.5557], ["Ga", 0.4986, 0.8326, 0.5561], ["Ga", 0.5003, 0.3344, 0.5557], ["Ga", 0.6656, 0.6657, 0.5562], ["Ga", 0.8335, 0.0012, 0.5555], ["Ga", 0.6663, 0.1668, 0.5567], ["Ga", 0.8323, 0.4991, 0.5561], ["Ga", 0.0012, 0.8329, 0.5562], ["Ga", 0.9984, 0.3324, 0.556], ["N", 0.0, 0.5, 0.5419], ["N", 0.1667, 0.8333, 0.5419], ["N", 0.0, 0.0, 0.5419], ["N", 0.1667, 0.3333, 0.5419], ["N", 0.3333, 0.6667, 0.5419], ["N", 0.3333, 0.1667, 0.5419], ["N", 0.5, 0.5, 0.5419], ["N", 0.6667, 0.8333, 0.5419], ["N", 0.5, 0.0, 0.5419], ["N", 0.6667, 0.3333, 0.5419], ["N", 0.8333, 0.6667, 0.5419], ["N", 0.8333, 0.1667, 0.5419], ["Ga", 0.0, 0.5, 0.4992], ["Ga", 0.1667, 0.8333, 0.4992], ["Ga", 0.0, 0.0, 0.4992], ["Ga", 0.1667, 0.3333, 0.4992], ["Ga", 0.3333, 0.6667, 0.4992], ["Ga", 0.3333, 0.1667, 0.4992], ["Ga", 0.5, 0.5, 0.4992], ["Ga", 0.6667, 0.8333, 0.4992], ["Ga", 0.5, 0.0, 0.4992], ["Ga", 0.6667, 0.3333, 0.4992], ["Ga", 0.8333, 0.6667, 0.4992], ["Ga", 0.8333, 0.1667, 0.4992], ["N", 0.1667, 0.6667, 0.4852], ["N", 0.3333, 1.0, 0.4852], ["N", 0.1667, 0.1667, 0.4852], ["N", 0.3333, 0.5, 0.4852], ["N", 0.5, 0.8333, 0.4852], ["N", 0.5, 0.3333, 0.4852], ["N", 0.6667, 0.6667, 0.4852], ["N", 0.8333, 1.0, 0.4852], ["N", 0.6667, 0.1667, 0.4852], ["N", 0.8333, 0.5, 0.4852], ["N", 0.0, 0.8333, 0.4852], ["N", 1.0, 0.3333, 0.4852], ["Ga", 0.1667, 0.6667, 0.4425], ["Ga", 0.3333, 1.0, 0.4425], ["Ga", 0.1667, 0.1667, 0.4425], ["Ga", 0.3333, 0.5, 0.4425], ["Ga", 0.5, 0.8333, 0.4425], ["Ga", 0.5, 0.3333, 0.4425], ["Ga", 0.6667, 0.6667, 0.4425], ["Ga", 0.8333, 1.0, 0.4425], ["Ga", 0.6667, 0.1667, 0.4425], ["Ga", 0.8333, 0.5, 0.4425], ["Ga", 0.0, 0.8333, 0.4425], ["Ga", 1.0, 0.3333, 0.4425], ["N", 0.0, 0.5, 0.4285], ["N", 0.1667, 0.8333, 0.4285], ["N", 0.0, 0.0, 0.4285], ["N", 0.1667, 0.3333, 0.4285], ["N", 0.3333, 0.6667, 0.4285], ["N", 0.3333, 0.1667, 0.4285], ["N", 0.5, 0.5, 0.4285], ["N", 0.6667, 0.8333, 0.4285], ["N", 0.5, 0.0, 0.4285], ["N", 0.6667, 0.3333, 0.4285], ["N", 0.8333, 0.6667, 0.4285], ["N", 0.8333, 0.1667, 0.4285], ["Ga", 0.0, 0.5, 0.3858], ["Ga", 0.1667, 0.8333, 0.3858], ["Ga", 0.0, 0.0, 0.3858], ["Ga", 0.1667, 0.3333, 0.3858], ["Ga", 0.3333, 0.6667, 0.3858], ["Ga", 0.3333, 0.1667, 0.3858], ["Ga", 0.5, 0.5, 0.3858], ["Ga", 0.6667, 0.8333, 0.3858], ["Ga", 0.5, 0.0, 0.3858], ["Ga", 0.6667, 0.3333, 0.3858], ["Ga", 0.8333, 0.6667, 0.3858], ["Ga", 0.8333, 0.1667, 0.3858], ["N", 0.1667, 0.6667, 0.3718], ["N", 0.3333, 1.0, 0.3718], ["N", 0.1667, 0.1667, 0.3718], ["N", 0.3333, 0.5, 0.3718], ["N", 0.5, 0.8333, 0.3718], ["N", 0.5, 0.3333, 0.3718], ["N", 0.6667, 0.6667, 0.3718], ["N", 0.8333, 1.0, 0.3718], ["N", 0.6667, 0.1667, 0.3718], ["N", 0.8333, 0.5, 0.3718], ["N", 0.0, 0.8333, 0.3718], ["N", 1.0, 0.3333, 0.3718], ["H", 0.3333, 1.0, 0.3495], ["H", 0.1667, 0.1667, 0.3495], ["H", 0.3333, 0.5, 0.3495], ["H", 0.5, 0.8333, 0.3495], ["H", 0.6667, 0.6667, 0.3495], ["H", 0.6667, 0.1667, 0.3495], ["H", 0.8333, 0.5, 0.3495], ["H", 0.0, 0.8333, 0.3495], ["H", 1.0, 0.3333, 0.3495], ["Ga", 0.0014, 0.5013, 0.9988], ["Ga", 0.1691, 0.8376, 0.9973], ["Ga", 0.0032, 0.0002, 0.0043], ["Ga", 0.172, 0.3308, 0.9996], ["Ga", 0.3341, 0.6709, 0.9975], ["Ga", 0.338, 0.168, 0.999], ["Ga", 0.5034, 0.5034, 0.9993], ["Ga", 0.6694, 0.8349, 0.999], ["Ga", 0.5085, 0.0059, 0.0004], ["Ga", 0.6732, 0.3419, 0.0008], ["Ga", 0.8374, 0.6729, 0.0025], ["Ga", 0.8445, 0.169, 0.9983], ["N", 0.1664, 0.67, 0.0126], ["N", 0.3392, 0.0012, 0.0126], ["N", 0.1735, 0.1678, 0.0152], ["N", 0.3358, 0.5028, 0.0131], ["N", 0.5011, 0.8368, 0.0135], ["N", 0.5038, 0.3354, 0.0141], ["N", 0.6677, 0.67, 0.0149], ["N", 0.835, 0.0012, 0.015], ["N", 0.676, 0.173, 0.0121], ["N", 0.8402, 0.5051, 0.0149], ["N", 0.0065, 0.8352, 0.0149], ["N", 0.0053, 0.3361, 0.0133], ["Ga", 0.1666, 0.6672, 0.0555], ["Ga", 0.3336, 0.9998, 0.056], ["Ga", 0.1685, 0.168, 0.0572], ["Ga", 0.3338, 0.5007, 0.0558], ["Ga", 0.4996, 0.8331, 0.0562], ["Ga", 0.5001, 0.3338, 0.0564], ["Ga", 0.666, 0.6671, 0.0568], ["Ga", 0.8324, 0.9998, 0.057], ["Ga", 0.6685, 0.1677, 0.0561], ["Ga", 0.835, 0.5007, 0.057], ["Ga", 0.0014, 0.8331, 0.0572], ["Ga", 0.0007, 0.3337, 0.0561], ["N", 0.0, 0.5, 0.0707], ["N", 0.1667, 0.8333, 0.0707], ["N", 0.0, 0.0, 0.0707], ["N", 0.1667, 0.3333, 0.0707], ["N", 0.3333, 0.6667, 0.0707], ["N", 0.3333, 0.1667, 0.0707], ["N", 0.5, 0.5, 0.0707], ["N", 0.6667, 0.8333, 0.0707], ["N", 0.5, 0.0, 0.0707], ["N", 0.6667, 0.3333, 0.0707], ["N", 0.8333, 0.6667, 0.0707], ["N", 0.8333, 0.1667, 0.0707], ["Ga", 0.0, 0.5, 0.1134], ["Ga", 0.1667, 0.8333, 0.1134], ["Ga", 0.0, 0.0, 0.1134], ["Ga", 0.1667, 0.3333, 0.1134], ["Ga", 0.3333, 0.6667, 0.1134], ["Ga", 0.3333, 0.1667, 0.1134], ["Ga", 0.5, 0.5, 0.1134], ["Ga", 0.6667, 0.8333, 0.1134], ["Ga", 0.5, 0.0, 0.1134], ["Ga", 0.6667, 0.3333, 0.1134], ["Ga", 0.8333, 0.6667, 0.1134], ["Ga", 0.8333, 0.1667, 0.1134], ["N", 0.1667, 0.6667, 0.1274], ["N", 0.3333, 1.0, 0.1274], ["N", 0.1667, 0.1667, 0.1274], ["N", 0.3333, 0.5, 0.1274], ["N", 0.5, 0.8333, 0.1274], ["N", 0.5, 0.3333, 0.1274], ["N", 0.6667, 0.6667, 0.1274], ["N", 0.8333, 1.0, 0.1274], ["N", 0.6667, 0.1667, 0.1274], ["N", 0.8333, 0.5, 0.1274], ["N", 0.0, 0.8333, 0.1274], ["N", 1.0, 0.3333, 0.1274], ["Ga", 0.1667, 0.6667, 0.1701], ["Ga", 0.3333, 1.0, 0.1701], ["Ga", 0.1667, 0.1667, 0.1701], ["Ga", 0.3333, 0.5, 0.1701], ["Ga", 0.5, 0.8333, 0.1701], ["Ga", 0.5, 0.3333, 0.1701], ["Ga", 0.6667, 0.6667, 0.1701], ["Ga", 0.8333, 1.0, 0.1701], ["Ga", 0.6667, 0.1667, 0.1701], ["Ga", 0.8333, 0.5, 0.1701], ["Ga", 0.0, 0.8333, 0.1701], ["Ga", 1.0, 0.3333, 0.1701], ["N", 0.0, 0.5, 0.1841], ["N", 0.1667, 0.8333, 0.1841], ["N", 0.0, 0.0, 0.1841], ["N", 0.1667, 0.3333, 0.1841], ["N", 0.3333, 0.6667, 0.1841], ["N", 0.3333, 0.1667, 0.1841], ["N", 0.5, 0.5, 0.1841], ["N", 0.6667, 0.8333, 0.1841], ["N", 0.5, 0.0, 0.1841], ["N", 0.6667, 0.3333, 0.1841], ["N", 0.8333, 0.6667, 0.1841], ["N", 0.8333, 0.1667, 0.1841], ["Ga", 0.0, 0.5, 0.2268], ["Ga", 0.1667, 0.8333, 0.2268], ["Ga", 0.0, 0.0, 0.2268], ["Ga", 0.1667, 0.3333, 0.2268], ["Ga", 0.3333, 0.6667, 0.2268], ["Ga", 0.3333, 0.1667, 0.2268], ["Ga", 0.5, 0.5, 0.2268], ["Ga", 0.6667, 0.8333, 0.2268], ["Ga", 0.5, 0.0, 0.2268], ["Ga", 0.6667, 0.3333, 0.2268], ["Ga", 0.8333, 0.6667, 0.2268], ["Ga", 0.8333, 0.1667, 0.2268], ["N", 0.1667, 0.6667, 0.2408], ["N", 0.3333, 1.0, 0.2408], ["N", 0.1667, 0.1667, 0.2408], ["N", 0.3333, 0.5, 0.2408], ["N", 0.5, 0.8333, 0.2408], ["N", 0.5, 0.3333, 0.2408], ["N", 0.6667, 0.6667, 0.2408], ["N", 0.8333, 1.0, 0.2408], ["N", 0.6667, 0.1667, 0.2408], ["N", 0.8333, 0.5, 0.2408], ["N", 0.0, 0.8333, 0.2408], ["N", 1.0, 0.3333, 0.2408], ["H", 0.3333, 1.0, 0.2631], ["H", 0.1667, 0.1667, 0.2631], ["H", 0.3333, 0.5, 0.2631], ["H", 0.5, 0.8333, 0.2631], ["H", 0.6667, 0.6667, 0.2631], ["H", 0.6667, 0.1667, 0.2631], ["H", 0.8333, 0.5, 0.2631], ["H", 0.0, 0.8333, 0.2631], ["H", 1.0, 0.3333, 0.2631], ["O", 0.1937, 0.8132, 0.6559], ["O", 0.5018, 0.3636, 0.8172], ["O", 0.3503, 0.4771, 0.9135], ["Si", 0.4243, 0.1952, 0.81], ["O", 0.3304, 0.8202, 0.8467], ["Si", 0.6863, 0.5322, 0.9502], ["N", 0.124, 0.9655, 0.7542], ["O", 0.1365, 0.5933, 0.7545], ["Si", 0.9103, 0.1745, 0.7629], ["O", 0.3294, 0.608, 0.7992], ["Sc", 0.9639, 0.8395, 0.7911], ["O", 0.6694, 0.0199, 0.9103], ["N", 0.436, 0.0157, 0.8979], ["O", 0.4399, 0.2626, 0.8886], ["O", 0.2194, 0.3103, 0.8685], ["O", 0.6678, 0.2617, 0.9133], ["O", 0.335, 0.1773, 0.651], ["Si", 0.017, 0.1446, 0.9471], ["N", 0.9855, 0.0843, 0.7784], ["Sc", 0.1385, 0.1286, 0.6734], ["Si", 0.991, 0.4579, 0.7417], ["Si", 0.1575, 0.1233, 0.768], ["Sc", 0.5155, 0.8965, 0.8752], ["Sc", 0.8491, 0.0438, 0.8232], ["O", 0.8221, 0.169, 0.6557], ["O", 0.5698, 0.0457, 0.9543], ["O", 0.4742, 0.5764, 0.7437], ["Si", 0.705, 0.0016, 0.9456], ["Sc", 0.6154, 0.6462, 0.7749], ["Sc", 0.7037, 0.4145, 0.7933], ["O", 0.1614, 0.334, 0.6523], ["Si", 0.7167, 0.6818, 0.8316], ["O", 0.2325, 0.2606, 0.7456], ["O", 0.0379, 0.7531, 0.7171], ["N", 0.4466, 0.4644, 0.6563], ["Si", 0.361, 0.0978, 0.879], ["O", 0.7052, 0.399, 0.9615], ["N", 0.1616, 0.301, 0.9577], ["O", 0.931, 0.9192, 0.7082], ["O", 0.8488, 0.8484, 0.8317], ["O", 0.1683, 0.86, 0.9567], ["Sc", 0.7885, 0.7996, 0.6753], ["N", 0.5582, 0.1783, 0.7917], ["N", 0.5235, 0.5057, 0.9574], ["O", 0.042, 0.0966, 0.9154], ["N", 0.6524, 0.8452, 0.9586], ["O", 0.2979, 0.7912, 0.7114], ["Si", 0.1617, 0.3341, 0.7262], ["Sc", 0.5012, 0.6802, 0.9332], ["O", 0.6897, 0.8673, 0.6496], ["O", 0.8375, 0.6716, 0.6516], ["Si", 0.6691, 0.1496, 0.8137], ["O", 0.5309, 0.0375, 0.7097], ["N", 0.9558, 0.4691, 0.7063], ["Si", 0.9104, 0.3738, 0.8494], ["N", 0.042, 0.516, 0.8334], ["O", 0.1964, 0.0082, 0.8888], ["O", 0.988, 0.4922, 0.6525], ["Sc", 0.4508, 0.7293, 0.7255], ["O", 0.4443, 0.2925, 0.6994], ["O", 0.8045, 0.1709, 0.791], ["Si", 0.2615, 0.4562, 0.8848], ["Sc", 0.0589, 0.9214, 0.9292], ["N", 0.6334, 0.9997, 0.8309], ["Sc", 0.5377, 0.4681, 0.7212], ["N", 0.7283, 0.5344, 0.9142], ["N", 0.5769, 0.6859, 0.8174], ["O", 0.3005, 0.6146, 0.6541], ["O", 0.7339, 0.5824, 0.7044], ["O", 0.0103, 0.0066, 0.9642], ["O", 0.8225, 0.6742, 0.9625], ["Sc", 0.1711, 0.6397, 0.868], ["O", 0.0042, 0.7071, 0.7744], ["O", 0.8608, 0.4166, 0.8798], ["Si", 0.5766, 0.1002, 0.9195], ["Sc", 0.9754, 0.3226, 0.6776], ["Si", 0.3032, 0.477, 0.6679], ["Sc", 0.1301, 0.4892, 0.7964], ["Sc", 0.6526, 0.9958, 0.6785], ["O", 0.9872, 0.989, 0.6514], ["N", 0.3181, 0.6662, 0.9565], ["O", 0.316, 0.8808, 0.7932], ["O", 0.7683, 0.6182, 0.8047], ["O", 0.4051, 0.7548, 0.9026], ["N", 0.0442, 0.3402, 0.7525], ["Si", 0.0683, 0.9143, 0.7194], ["Sc", 0.8516, 0.4332, 0.9259], ["O", 0.9132, 0.808, 0.8956], ["N", 0.7054, 0.5906, 0.8612], ["N", 0.2594, 0.4771, 0.7039], ["N", 0.371, 0.0819, 0.8402], ["O", 0.0591, 0.216, 0.7021], ["Si", 0.7491, 0.6764, 0.8939], ["Sc", 0.8112, 0.5027, 0.6737], ["O", 0.112, 0.8588, 0.8287], ["O", 0.35, 0.1718, 0.9592], ["O", 0.2808, 0.1562, 0.7921], ["O", 0.1973, 0.0126, 0.6975], ["Sc", 0.8526, 0.6157, 0.7421], ["N", 0.636, 0.821, 0.7033], ["Sc", 0.2857, 0.8087, 0.9288], ["O", 0.8599, 0.4381, 0.7627], ["Sc", 0.1676, 0.4813, 0.9408], ["O", 0.1817, 0.347, 0.8149], ["N", 0.6324, 0.3507, 0.6542], ["O", 0.8074, 0.7699, 0.7587], ["Sc", 0.3891, 0.4979, 0.8255], ["O", 0.1287, 0.717, 0.9023], ["O", 0.6453, 0.7343, 0.9009], ["Sc", 0.1884, 0.7956, 0.7557], ["Sc", 0.4799, 0.8113, 0.8037], ["Si", 0.474, 0.3239, 0.6649], ["O", 0.0525, 0.088, 0.839], ["Si", 0.2789, 0.9093, 0.8264], ["Sc", 0.6534, 0.3933, 0.8784], ["O", 0.641, 0.4775, 0.758], ["N", 0.861, 0.1427, 0.9559], ["O", 0.9952, 0.4782, 0.9574], ["O", 0.3332, 0.5724, 0.8596], ["Sc", 0.3598, 0.3168, 0.9358], ["Sc", 0.6047, 0.0625, 0.7498], ["Sc", 0.1482, 0.6541, 0.6836], ["Si", 0.0974, 0.2506, 0.8433], ["N", 0.5653, 0.8588, 0.7623], ["Sc", 0.7708, 0.9124, 0.7363], ["O", 0.4947, 0.9837, 0.6534], ["Sc", 0.3583, 0.9715, 0.6844], ["Sc", 0.0319, 0.9248, 0.8613], ["N", 0.938, 0.2339, 0.8477], ["O", 0.7484, 0.3065, 0.8314], ["O", 0.1269, 0.4654, 0.8961], ["N", 0.7958, 0.1094, 0.7349]]}, "definitions": "The barrier for holes is the channel's valence edge less the insulator's, and that for electrons is the insulator's conduction edge less the channel's. By our own rule, the glass's valence edge passes over one filled level for every 20 anions, which in oxides usually puts it 0.2 to 0.7 eV under the highest, and with nitrogen can put it further. Its conduction edge passes over up to as many empty levels that are spread over fewer than ten atoms.", "run_times": ["r²SCAN and HSE06 on the channel's crystal (4 atoms): 11 s on 16 vCPUs (Intel Xeon).", "melt, quench and vibrations of the glass with PET-MAD, 6 runs (112 atoms): 1,580 to 2,376 s each on 4 vCPUs (AMD EPYC, Intel Xeon).", "r²SCAN relaxation of the glass in the DFT code, 6 runs (112 atoms): 109 to 357 s each on 16 vCPUs (AMD EPYC, Intel Xeon).", "levels of the glass in the DFT code, once with HSE06 and twice with dielectric-dependent PBE0, 6 runs (112 atoms): 243 to 431 s each on 16 vCPUs (AMD EPYC, Intel Xeon).", "melt and quench of the insulator on the channel with PET-MAD, 10 runs (300 atoms): 1,520 to 2,464 s each on 16 vCPUs (AMD EPYC).", "r²SCAN relaxation of the stack in the DFT code, 10 runs (390 atoms): 380 to 818 s each on 16 vCPUs (AMD EPYC, Intel Xeon)."]}